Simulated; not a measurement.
{"formula": "VFe4Pt5", "space_group": "P4/mmm", "property": "relaxed structure and formation energy", "method": {"name": "r²SCAN", "program": "our DFT code", "known_error": "On magnetic metals in our tests, it missed measured formation enthalpies by 0.08 eV per atom and volumes by 2% on average. Its competing phases and elements may have used any of our builds. Put on one zero, their energies agreed within 0.13 meV per atom in nine of ten, but about one magnetic run in fifty ended in another state."}, "notes": ["A learned potential took the relaxation's first steps, and DFT finished it. No distortion of lower symmetry was looked for, except any that an order of spins or orbitals brings, so the crystal may be unstable against one.", "The values with spin–orbit coupling rest on a further run, with no atom moved and the spins started along c. All the others leave it out. In our tests on six compounds, our DFT code and VASP differed by 0.01 eV per atom on average in the coupling's effect on the formation energy.", "The hull is built from a list of measured and predicted phases of these elements, in the same method. Most of those were relaxed by a learned potential and then loosely by DFT, which in a few left the potential's cell as it was.", "In our tests the cohesive energies of 22 transition metals missed by 0.4 eV per atom on average, and a compound carries its elements' errors in proportion.", "The states at the Fermi level are averaged over about 0.1 eV.", "A label such as Fe1 counts that element's sites, in the structure's order.", "The formation energy is relative to bcc V, ferromagnetic bcc Fe and fcc Pt.", "Our list of phases has no other structure of this formula, so none was compared.", "r²SCAN puts the magnetic metals Cr, Fe and Co too low in energy beside many of their compounds, so one that has been made can seem unstable, most of all where that element is among its competing phases. In our tests, the formation energies of CoSb, Co₂P, Zr₂Co, HfCo₂, FeGe, FeSi and Cr₃Si lay about 0.1 to 0.2 eV per atom above measured ones, but those of Pt's alloys with Cr or Fe (CrPt₃, FePt, FePt₃ and Fe₃Pt) lay about as far below.", "r²SCAN can give a metal moments that are too large, or that the real one lacks, and can choose the wrong order."], "values": {"formation_energy_eV_per_atom": -0.398, "energy_above_hull_meV_per_atom": 33, "cohesive_energy_eV_per_atom": 5.57, "band_gap_eV": 0.0, "states_at_fermi_level_per_eV_per_atom": 0.62, "unenhanced_sommerfeld_coefficient_mJ_per_K2_per_mol_of_atoms": 1.47, "density_g_per_cm3": 14.91, "volume_Å3_per_atom": 13.92, "magnetic_order": "antiferromagnetic", "kind_of_order_is_decided_in_this_method": true, "net_moment_μB_per_formula_unit": 0.0, "formation_energy_with_spin_orbit_eV_per_atom": -0.387, "band_gap_with_spin_orbit_eV": 0.0, "states_at_fermi_level_with_spin_orbit_per_eV_per_atom": 0.62, "dimensions_of_bonding": 3, "is_polar": false, "nearest_neighbours_Å": {"Fe–Pt": 2.68, "V–Pt": 2.68}, "neighbours": {"V": "8 Pt at 2.68 Å and 4 V at 2.72 Å [cuboctahedron]", "Fe1": "8 Pt (4 at 2.68 and 4 at 2.72 Å) and 4 Fe at 2.72 Å [cuboctahedron]", "Fe2": "8 Pt at 2.68 Å and 4 Fe at 2.72 Å [cuboctahedron]", "Pt1": "8 Fe at 2.68 Å and 4 Pt at 2.72 Å [cuboctahedron]", "Pt2": "4 V at 2.68 Å, 4 Pt at 2.72 Å and 4 Fe at 2.72 Å [cuboctahedron]", "Pt3": "8 Fe at 2.68 Å and 4 Pt at 2.72 Å [cuboctahedron]"}, "shortest_distances_of_other_pairs_Å": {"V–Fe": 3.79}, "lowest_mixture_of_other_formulas": [{"formula": "VFe5Pt6", "space_group": "Cmmm", "share_of_atoms": 0.9, "formation_energy_eV_per_atom": -0.417, "structure_is_from": "Alexandria"}, {"formula": "VFePt2", "space_group": "Pmmn", "share_of_atoms": 0.1, "formation_energy_eV_per_atom": -0.55, "structure_is_by_analogy": true}], "energy_above_that_mixture_meV_per_atom": 33}, "structure": {"cell": {"a": 2.722, "c": 18.79}, "sites": [["V", "1a", 0, 0, 0], ["Fe", "2g", 0, 0, 0.2017], ["Fe", "2g", 0, 0, 0.4005], ["Pt", "1d", 0.5, 0.5, 0.5], ["Pt", "2h", 0.5, 0.5, 0.0992], ["Pt", "2h", 0.5, 0.5, 0.3009]], "relaxed_in": "r²SCAN", "before_relaxation": {"source": "a calculated one from the Alexandria database", "space_group": "P4/mmm", "cell": {"a": 2.738, "c": 18.767}, "sites": [["V", "1a", 0, 0, 0], ["Fe", "2g", 0, 0, 0.202], ["Fe", "2g", 0, 0, 0.4006], ["Pt", "1d", 0.5, 0.5, 0.5], ["Pt", "2h", 0.5, 0.5, 0.1], ["Pt", "2h", 0.5, 0.5, 0.3008]]}}, "run_times": {"relaxation_and_ground_state": ["The learned potential PET-OMat, first guess at the structure, which DFT may not use (10 atoms): 10 s on 4 vCPUs (AMD EPYC).", "Our DFT code, r²SCAN single point, 18 runs: from 11 s (10 atoms, 242 k-points, light settings) to 45 s (20 atoms, 121 k-points, spin-polarised, light settings) on 4 vCPUs (AMD EPYC), summing to 7.8 min.", "Our DFT code, r²SCAN single point, 16 runs (spin-polarised): from 11 s (20 atoms, 162 k-points, light settings) to 96 s (40 atoms, 64 k-points, light settings) on 16 vCPUs (AMD EPYC), summing to 6.4 min.", "Our DFT code, r²SCAN relaxation, 6 runs (spin-polarised): from 14 s (10 atoms, 288 k-points, 5 steps) to 62 s (20 atoms, 338 k-points, 4 steps) on 16 vCPUs (AMD EPYC), summing to 2.7 min.", "Our DFT code, r²SCAN single point, 2 runs (20 atoms, spin-polarised, light settings): 77 s (121 k-points) and 94 s (128 k-points) on 4 vCPUs (AMD EPYC).", "Our DFT code, r²SCAN relaxation (20 atoms, 128 k-points, spin-polarised, 6 steps): 2.0 min on 16 vCPUs (AMD EPYC).", "Our DFT code, r²SCAN single point with band energies (20 atoms, 338 k-points, bands at 134 k-points, spin-polarised): 57 s on 16 vCPUs (AMD EPYC).", "Our DFT code, r²SCAN single point with density of states (20 atoms, 121 k-points, 968-point k-mesh for the density of states, spin-polarised): 29 s on 16 vCPUs (AMD EPYC).", "Our DFT code, r²SCAN+SOC single point with density of states (20 atoms, 121 k-points, 968-point k-mesh for the density of states): 2.5 min on 16 vCPUs (AMD EPYC).", "Together these used 4.7 vCPU-hours."]}}